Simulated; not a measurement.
{"step": "CH3C(CH)CHC(CH2)CH3* + O* → CH3C(CH)CHC(CH)CH3* + OH*", "face": "Ru(10-15)", "about": "Part of a network of reactions for the thermal atomic layer deposition of Ru on itself. The slab was cut from the crystal at rev-vdW-DF2's lattice (a = 2.711, c = 4.276 Å), and is 7.2 Å thick, with its lowest 50% of atoms held. It has narrow (0001) terraces, between steps of both close-packed sorts. In rev-vdW-DF2's tests of this slab with Cl, CO and an adatom, a finer k-mesh than the energies' moved an energy of adsorption by up to 0.01 eV (0.6%), a wider cell (where the site was the same) by 0.01 eV (0.6%), and more held layers by 0.13 eV (7.0%), where the percentages are of those energies' mean size.", "method": "Plane-wave PAW DFT in our DFT code. rev-vdW-DF2 made the structures and vibrations, from starts that learned potentials proposed, and r²SCAN+rVV10, optB88-vdW and RPBE are single points on those structures. optB88-vdW is close kin to rev-vdW-DF2, so their agreement shows little, and RPBE has no dispersion, so it binds large fragments too weakly. A star marks what is adsorbed. Each fragment is alone in its cell on a clean face, where a film that grows is crowded and rough. Energies are electronic, with no zero-point energy unless they say so. The slab is Ru80, with its lowest 40 atoms held, in a cell of 1.35 nm² by 25 Å, with a dipole correction. Its k-mesh is 2×2 shifted for structures and 3×3 for energies, which are extrapolated from a Gaussian smearing of 0.2 eV. Each energy had a search for lower electronic states. rev-vdW-DF2's also tested for a magnet, and the other methods have spin only where it found one. Wavenumbers are with the slab held still, so by the reduced mass the stretch of a bond to one of its atoms is too low, by up to about half where that atom is much the lighter. Reactants and products are each at their lowest found, and apart, from runs that aren't among those timed here. Atoms count as bonded within 1.22 times the sum of their covalent radii plus 0.1 Å, and hollows of different stacking aren't told apart.", "search": "The learned potential PET-MAD began 18 scans and 40 guesses with the bonds half made, and refined the lowest, which it also tried at 24 other places. Another learned potential climbed from 32 copies of the lowest tops. DFT tried 2 of the lowest paths, and a lower one may exist. Moves between sites and conformers are taken to be faster than the step. One calculator jumped between all these structures, which is the likely cause of any warning on its trajectory's energy.", "known_errors": ["Against 15 barriers of small molecules on Ru, Rh, Ir and NiAl, derived from measurements (three are those of functionals that match molecular beams, one of them RPBE), the mean absolute error was 0.41 eV (46% of the mean size) in rev-vdW-DF2, 0.50 (55%) in r²SCAN+rVV10, 0.35 (39%) in optB88-vdW and 0.16 (18%) in RPBE. On average rev-vdW-DF2 put the 7 from the gas 0.56 eV (77%) too low, the 5 splittings on the surface 0.29 eV (31%) too low and the 3 recombinations 0.28 eV (22%) too high. In rev-vdW-DF2, 29 differences between them of over 0.2 eV (0.87 on average) were 58% off, and 86% had the right sign. So rev-vdW-DF2 missed our pass mark (0.2 eV and 25%, with differences under 50% off and 85% right in sign). RPBE met it. Trends between faces are barely tested. No measured case had a halogen, a precursor or a large ligand, or was on Mo or a silicide.", "A random 162 steps were searched again on PET-MAD alone, about three times as hard and from another seed. In rev-vdW-DF2 its top was over 0.1 eV lower (about 14% of a typical barrier) in 24, and that much higher in 11. Only 10 of the lower ones were converged saddles that lead to the products, and those were at most 0.5 eV lower.", "As a test of the program alone, VASP made r²SCAN+rVV10 single points on the same structures for 1099 steps of smaller fragments without spin. Its barriers differed from our DFT code's by a mean 0.004 eV (0.6% of their mean size), and by at most 0.03."], "outcome": "The top is a saddle that was converged on DFT's forces, with a negative curvature along its mode. DFT relaxations from its two sides gave the structures before and after it. Those could stop at 0.05 eV/Å, so either may be a shelf and no true minimum.", "top_above_the_reactants_eV": {"rev-vdW-DF2": 1.48, "r²SCAN+rVV10": 1.59, "optB88-vdW": 1.49, "RPBE": 1.49, "range": "0.11 eV, 7% of their mean size (0.11 eV without RPBE)"}, "reaction_energy_eV": {"rev-vdW-DF2": 0.03, "r²SCAN+rVV10": 0.04, "optB88-vdW": -0.02, "RPBE": -0.07, "range": "0.11 eV, of values near zero (0.06 eV without RPBE)", "signs": "differ, but only by RPBE's"}, "rates": {"about": "By transition-state theory, at kT/h over the highest in free energy of the top and the two sides, with no tunnelling, diffusion or count of equivalent paths. Where two fragments meet, a constant is per site, and is to be multiplied by both coverages. The adsorbate's atoms vibrate harmonically on a rigid slab, with imaginary modes and those under 50 cm⁻¹ raised to that, which understates the entropy of what is loosely bound.", "°C": [200, 300, 400], "forward": {"rev-vdW-DF2_zero_point_change_to_the_top_eV": -0.09, "rev-vdW-DF2_prefactor_over_the_top_at_300_°C_per_s": "5.0e+12", "log10_rate_constant_per_s": {"rev-vdW-DF2": [-2.2, 0.5, 2.3], "r²SCAN+rVV10": [-3.3, -0.5, 1.5], "optB88-vdW": [-2.3, 0.4, 2.2], "RPBE": [-2.2, 0.4, 2.3], "range": [1.1, 1.0, 0.8], "range_without_RPBE": [1.1, 1.0, 0.8]}}, "backward": {"rev-vdW-DF2_zero_point_change_to_the_top_eV": -0.16, "rev-vdW-DF2_prefactor_over_the_top_at_300_°C_per_s": "2.9e+12", "log10_rate_constant_per_s": {"rev-vdW-DF2": [-1.3, 1.1, 2.8], "r²SCAN+rVV10": [-2.3, 0.3, 2.1], "optB88-vdW": [-2.0, 0.5, 2.3], "RPBE": [-2.4, 0.2, 2.1], "range": [1.1, 0.9, 0.7], "range_without_RPBE": [1.0, 0.8, 0.7]}}}, "in_rev-vdW-DF2": {"apart": {"CH3C(CH)CHC(CH2)CH3*": "C to 3 Ru; H to 1 Ru; C to 1 Ru (×2); C to 2 Ru (×2)", "O*": "O to 2 Ru", "CH3C(CH)CHC(CH)CH3*": "C to 2 Ru; C to 1 Ru (×3); C to 3 Ru", "OH*": "O to 2 Ru"}, "along_the_path": {"before": {"eV_against_the_top_on_the_structures_mesh": -1.14, "parting_C11–H13_Å": 1.1, "forming_H13–O18_Å": 2.45, "bonded": "C to 2 Ru (×2); C to 1 Ru (×3); H to 1 Ru; O to 2 Ru"}, "top": {"eV_against_the_top_on_the_structures_mesh": 0.0, "parting_C11–H13_Å": 1.41, "forming_H13–O18_Å": 1.31, "bonded": "C to 2 Ru (×2); C to 1 Ru (×3); H to 1 Ru; O to 2 Ru"}, "after": {"eV_against_the_top_on_the_structures_mesh": -1.03, "parting_C11–H13_Å": 2.62, "forming_H13–O18_Å": 0.98, "bonded": "C to 2 Ru (×3); C to 1 Ru (×2); O to 2 Ru"}}, "at_the_top": {"bonds_to_the_slab_Å": {"C1–Ru(s)": [2.04, 2.15], "C3–Ru(s)": [2.18], "C8–Ru(s)": [2.31], "C10–Ru(s)": [2.21], "C11–Ru(s)": [2.22, 2.22], "H13–Ru(s)": [1.92], "O18–Ru(s)": [1.93, 2.09]}, "own_bonds_Å": {"C1–C3": 1.43, "C3–C4": 1.51, "C3–C8": 1.45, "C8–C10": 1.47, "C10–C11": 1.45, "C10–C14": 1.51}, "bader_charge_e": -1.38, "bader_charges_e": {"C1": -0.36, "C3": -0.06, "C4": 0.03, "C8": -0.15, "C10": -0.06, "C11": -0.44, "C14": 0.02, "O18": -0.91}, "work_function_eV": {"clean": 4.87, "with_it": 4.43}, "d_band_centre_of_the_bonded_atoms_when_clean_eV": -1.4, "largest_move_of_a_slab_atom_Å": 0.11, "wavenumbers_cm-1": "1604i 86 110 134 148 183 210 215 230 254 283 313 336 390 426 462 473 524 538 569 594 722 753 760 876 917 970 991 995 1000 1020 1065 1130 1204 1253 1268 1294 1339 1346 1354 1403 1411 1427 1428 1431 2656 2735 2890 2930 2948 2962 2965 3000 3037", "structure_Å": "C1 0.00 0.00 1.58; H2 -0.98 0.12 2.08; C3 0.85 -1.02 2.11; C4 0.44 -1.88 3.27; H5 -0.65 -2.06 3.27; H6 0.95 -2.85 3.27; H7 0.70 -1.36 4.21; C8 2.15 -1.17 1.47; H9 2.71 -0.20 1.36; C10 3.03 -2.35 1.50; C11 2.53 -3.67 1.20; H12 3.30 -4.47 1.41; H13 1.53 -4.55 1.67; C14 4.39 -2.17 2.12; H15 5.08 -2.97 1.82; H16 4.84 -1.20 1.82; H17 4.30 -2.18 3.22; O18 0.71 -5.55 1.47; Ru(s) 0.16 1.37 0.07; Ru(s) 0.37 -1.43 0.02; Ru(s) 2.76 -2.53 -0.69; Ru(s) 0.69 -4.04 0.02; Ru(s) 1.07 -6.85 0.09"}}, "run_times": ["a search for a fragment's poses with the learned potential PET-MAD (97 atoms): 929 s on 16 vCPUs (AMD EPYC).", "a search for a step's saddles with the learned potential PET-MAD (98 atoms): 429 s on 16 vCPUs (AMD EPYC).", "rev-vdW-DF2 search for a saddle and its ends in our DFT code, with the learned potential PET-MAD choosing the steps (98 atoms): 689 s on 16 vCPUs (AMD EPYC).", "rev-vdW-DF2 relaxation of a slab in our DFT code (80 atoms): 45 s on 16 vCPUs (AMD EPYC).", "rev-vdW-DF2 single point on a slab in our DFT code, with a search for lower electronic states, 3 runs (80 to 98 atoms): 31 to 456 s each on 16 vCPUs (AMD EPYC).", "r²SCAN+rVV10 single point on a slab in our DFT code, with a search for lower electronic states, 2 runs (80 to 98 atoms): 170 to 461 s each on 16 vCPUs (AMD EPYC, Intel Xeon).", "optB88-vdW single point on a slab in our DFT code, with a search for lower electronic states, 2 runs (80 to 98 atoms): 45 to 77 s each on 16 vCPUs (AMD EPYC).", "RPBE single point on a slab in our DFT code, with a search for lower electronic states, 2 runs (80 to 98 atoms): 39 to 91 s each on 16 vCPUs (AMD EPYC, Intel Xeon).", "searches for saddles and their ends with a learned potential, and not DFT (98 atoms): 25 s on one shared H100.", "rev-vdW-DF2 force constants of an adsorbate by finite differences in our DFT code, 3 runs (98 atoms): 952 to 2,009 s each on 16 vCPUs (AMD EPYC, Intel Xeon)."]}